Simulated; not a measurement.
{"step": "MoO2(acac)2* → MoO2(acac)* + acac*", "covered_by": "O*, 8 in the cell, or 4.6 a nm²", "abbreviations": {"acac": "acetylacetonate, C5H7O2"}, "face": "Mo(110)", "about": "Part of a network of reactions for the thermal atomic layer deposition of Mo on itself. The slab was cut from the crystal at rev-vdW-DF2's lattice (a = 3.149 Å), and is 6.7 Å thick, with its lowest 50% of atoms held. In rev-vdW-DF2's tests of this slab with Cl, CO and an adatom, a finer k-mesh than the energies' moved an energy of adsorption by up to 0.03 eV (1.5%), a wider cell (where the site was the same) by 0.02 eV (0.8%), and more held layers by 0.02 eV (0.9%), where the percentages are of those energies' mean size. ", "method": "Plane-wave PAW DFT in our DFT code. rev-vdW-DF2 made the structures and vibrations, from starts that learned potentials proposed, and r²SCAN+rVV10, optB88-vdW and RPBE are single points on those structures. optB88-vdW is close kin to rev-vdW-DF2, so their agreement shows little. RPBE has no dispersion, so it binds large fragments too weakly, to the slab and to each other. A star marks what is adsorbed. Energies are electronic, with no zero-point energy unless they say so. PET-MAD ran with D3 dispersion. The slab is Mo100, with its lowest 50 atoms held, in a cell of 1.75 nm² by 27.5 Å, with a dipole correction. Its k-mesh is 2×2 shifted for structures and 3×3 for energies, which are extrapolated from a Gaussian smearing of 0.2 eV. Each energy had a search for lower electronic states. rev-vdW-DF2's also tested for a magnet, and the other methods have spin only where it found one. In a bond or a structure the slab's atoms are marked (s) and the layer's (l), and z is from the slab's highest atom under the layer alone. Atoms count as bonded within 1.22 times the sum of their covalent radii plus 0.1 Å, and hollows of different stacking aren't told apart. Wavenumbers are with the slab held still, so by the reduced mass the stretch of a bond to one of its atoms is too low, by up to about half where that atom is much the lighter. The layer is held still too, so the stretch of a heavy atom's bond to one of its light atoms can be several times too low. The layer's copies are spectators, and whatever the equation names is added to them. Every structure has that same count, which stay whole on the slab but are arranged anew, and its energy is taken against the layer alone, as its own search arranged it, which needn't be the lowest way. What is added can squeeze the spectators into the rest of a small cell, which can cost more than on a wide face at this coverage. Only a metal atom that is added, bare or in a complex, may bond to spectators, and not if one of its ligands is their like. Any other bond to one counts as another species, and so as another step. Whether such a layer would form, or last at a process's temperature, isn't tested here. Each reactant and product is at its lowest found, in a cell of its own with the whole layer. But MoO2(acac)2* was sought by landing the free molecule, so a lower form may lie behind a barrier. A path may pass through such a form, and the values still count from the given one.", "the_layer_alone_in_rev-vdW-DF2": {"copies_by_their_bonds": {"O to 3 Mo": 8}}, "search": "The learned potential PET-MAD began 64 scans, tried tops in 64 further arrangements of the spectators, and refined the lowest. DFT tried 2 of its lowest paths, and a lower one may exist. Moves between sites, of the spectators too, are taken to be faster than the step.", "known_errors": ["Against 15 barriers of small molecules on Ru, Rh, Ir and NiAl, derived from measurements (three are those of functionals that match molecular beams, one of them RPBE), the mean absolute error was 0.41 eV (46% of the mean size) in rev-vdW-DF2, 0.50 (55%) in r²SCAN+rVV10, 0.35 (39%) in optB88-vdW and 0.16 (18%) in RPBE. On average rev-vdW-DF2 put the 7 from the gas 0.56 eV (77%) too low, the 5 splittings on the surface 0.29 eV (31%) too low and the 3 recombinations 0.28 eV (22%) too high. In rev-vdW-DF2, 29 differences between them of over 0.2 eV (0.87 on average) were 58% off, and 86% had the right sign. So rev-vdW-DF2 missed our pass mark (0.2 eV and 25%, with differences under 50% off and 85% right in sign). RPBE met it. Trends between faces are barely tested. No measured case had a halogen, a precursor or a large ligand, or was on Mo or a silicide.", "In all 26 whole reactions that were checked against tabulated enthalpies (of metal halides, carbonyls and RuO₄), all four methods put the way from the gaseous precursor to the film too far uphill, by a mean 1.6 to 1.9 eV a molecule (47% to 57% of the mean size). Their spread doesn't show this error, and how it's shared among the steps is unknown.", "That check is of clean faces. Among spectators only two values were checked, water's binding among O on Ru and CO's barrier to burning among O on Rh (with 0.44 of a layer, against the measured 0.5), and the mean absolute error was 0.18 eV (20% of the mean size) in rev-vdW-DF2, 0.33 (37%) in r²SCAN+rVV10, 0.18 (21%) in optB88-vdW and 0.27 (30%) in RPBE. These are too few for a pass.", "A lower arrangement may exist. A fragment that is no step's reactant has seldom had such a start.", "Of 161 random states and tops on covered faces, a search twice as long from another seed found one lower by over 0.1 eV for 29 (18%), by 1.12 eV at most, and only a higher one for 25. It found one for 1 of the 2 that had none.", "In 14 random cases with no spin in the narrower cells, VASP's r²SCAN+rVV10 gave the saddles' heights over their two ends within 0.008 eV of this program's on average (1.0% of their mean size), and 0.04 eV at worst."], "outcome": "The top is a saddle that was converged on DFT's forces, with a negative curvature along its mode. DFT relaxations from its two sides gave the structures before and after it. Those could stop at 0.05 eV/Å, so either may be a shelf and no true minimum. It's the highest point of a path of several stages, not all of which DFT followed.", "top_above_the_free_molecule_eV": {"clean": {"rev-vdW-DF2": -5.96, "r²SCAN+rVV10": -6.57, "optB88-vdW": -5.92, "RPBE": -2.52}}, "entrance": "PET-MAD pressed the molecule through the layer onto the slab and lifted it off in several ways, and DFT relaxed only the highest point of the lowest one or two, with the height of its centre held and springs that keep its bonds from stretching far, which can raise it. A point whose layer then moved by over 0.8 Å is passed over, so the easiest way in may be lower. It lay 3.3 Å from the slab, and at -0.85 eV against the free molecule in rev-vdW-DF2. So no clear barrier over the gas was seen, but the potential may hide one further in. In rev-vdW-DF2 it takes 0.6 eV/Å to hold it there, so it's on a steep slope, and the top lies elsewhere.", "rates": {"about": "By transition-state theory, at kT/h over the highest in free energy of the top and the two sides, with no tunnelling, diffusion or count of equivalent paths. Where two fragments meet, a constant is per site, and is to be multiplied by both coverages. The adsorbate's atoms vibrate harmonically on a rigid slab, with imaginary modes and those under 50 cm⁻¹ raised to that, which understates the entropy of what is loosely bound. They leave out the layer's own vibrations and the entropy of its arrangements. The products apart have no energy here, so no rise to them is counted.", "°C": [200, 300, 400], "from_the_gas": {"about": "Of an ideal gas that is trapped at every collision, and then either leaves or takes this step, on 15 sites a nm². It assumes a free way to where the path begins, which may be a ready hole in the layer, so the real chance may be orders of magnitude lower.", "collisions_per_site_and_s_at_10_Pa": [4500.0, 4100.0, 3700.0], "log10_chance_per_collision_if_the_way_in_is_free": {"rev-vdW-DF2": [0.0, 0.0, 0.0], "r²SCAN+rVV10": [0.0, 0.0, 0.0], "optB88-vdW": [0.0, 0.0, 0.0], "RPBE": [0.0, 0.0, -0.1], "range": [0.0, 0.0, 0.1], "range_without_RPBE": [0.0, 0.0, 0.0]}}}, "in_rev-vdW-DF2": {"apart": {"MoO2(acac)2*": "Mo to 4 Mo; C to 1 Mo (×2); C to 3 Mo; H to 1 Mo; O to 1 Mo; O to 3 Mo (×2)"}, "along_the_path": {"before": {"eV_against_the_top_on_the_structures_mesh": -0.31, "parting_Mo1–O7_Å": 2.26, "bonded": "Mo to 3 Mo; C to 1 Mo (×2); O to 2 Mo; C to 2 Mo; O to 3 Mo (×3)"}, "top": {"eV_against_the_top_on_the_structures_mesh": 0.0, "parting_Mo1–O7_Å": 3.06, "bonded": "Mo to 4 Mo; C to 1 Mo (×2); O to 2 Mo (×2); C to 2 Mo; O to 3 Mo (×2)"}, "after": {"eV_against_the_top_on_the_structures_mesh": -1.29, "parting_Mo1–O7_Å": 4.7, "bonded": "Mo to 4 Mo; C to 1 Mo (×3); O to 3 Mo (×2); O to 2 Mo (×2)"}}, "at_the_top": {"bonds_to_the_slab_Å": {"Mo1–Mo(s)": [2.41, 2.72, 3.02, 3.38], "C6–Mo(s)": [2.27], "O7–Mo(s)": [2.14, 2.15], "C8–Mo(s)": [2.52, 2.57], "C10–Mo(s)": [2.16], "O15–Mo(s)": [2.11, 2.19, 2.32], "O30–Mo(s)": [2.07, 2.12], "O31–Mo(s)": [2.06, 2.08, 2.19]}, "own_bonds_Å": {"C2–C6": 1.51, "C6–O7": 1.39, "C6–C8": 1.44, "C8–C10": 1.45, "C10–C11": 1.5, "C10–O15": 1.41, "C16–C20": 1.5, "Mo1–O21": 2.05, "C20–O21": 1.3, "C20–C22": 1.4, "C22–C24": 1.41, "C24–C25": 1.5, "Mo1–O29": 2.08, "C24–O29": 1.28, "Mo1–O30": 1.96, "Mo1–O31": 2.3}, "bader_charge_e": -2.69, "bader_charges_e": {"Mo1": 1.45, "C2": 0.05, "C6": 0.34, "O7": -1.09, "C8": -0.19, "C10": 0.29, "C11": 0.05, "O15": -1.08, "C16": 0.02, "C20": 0.7, "O21": -1.11, "C22": -0.04, "C24": 0.75, "C25": 0.02, "O29": -1.12, "O30": -1.04, "O31": -1.06}, "work_function_eV": {"the_layer_alone": 5.01, "with_it": 3.87}, "wavenumbers_cm-1": "37i 16 48 54 91 99 105 110 121 131 139 150 152 169 173 212 229 236 241 251 256 263 265 280 288 316 353 364 403 415 423 432 438 449 489 509 512 532 535 572 625 640 649 784 790 816 870 923 924 929 982 1002 1003 1005 1009 1010 1015 1080 1150 1170 1207 1228 1259 1333 1347 1348 1350 1354 1400 1405 1411 1414 1418 1420 1426 1430 1435 1484 1517 2903 2913 2945 2955 2974 2979 2998 3009 3020 3038 3044 3050 3054 3110", "to_the_nearest_spectators_Å": ["O31–O(l) 2.63", "H13–O(l) 2.68", "H19–O(l) 2.78"]}}, "notes": ["Past the top further bonds part, to give MoO(acac)* + acac* + O*, so the path doesn't end at the equation's products."], "doubts": ["Some of these results are doubtful; see the notes after them."], "notes_on_the_results": {"doubts": ["In rev-vdW-DF2 1 of 4 starts of MoO2(acac)2* on the clean face didn't stay as they were. The lowest of those became MoO(acac)2* + O*, 0.04 eV below the given state, which may be short-lived."]}, "run_times": ["a search for a fragment's layers with the learned potential PET-MAD (137 atoms): 3,365 s on 16 vCPUs (AMD EPYC).", "anneals by molecular dynamics, and relaxations with a learned potential, and not DFT (108 atoms): 168 s on one shared H100.", "relaxations with a learned potential, and not DFT (108 atoms): 2 s on one shared H100.", "rev-vdW-DF2 relaxation of a slab in our DFT code, 4 runs (108 atoms): 84 to 111 s each on 16 vCPUs (AMD EPYC).", "rev-vdW-DF2 single point on a slab in our DFT code, with a search for lower electronic states, 2 runs (108 atoms): 61 to 362 s each on 16 vCPUs (AMD EPYC).", "a search for a fragment's poses with the learned potential PET-MAD (131 atoms): 2,301 s on 16 vCPUs (AMD EPYC).", "a search for a step's saddles with the learned potential PET-MAD, 2 runs (131 to 139 atoms): 2,277 to 5,625 s each on 16 vCPUs (AMD EPYC).", "a search for a fragment's poses among spectators with the learned potential PET-MAD (139 atoms): 1,574 s on 16 vCPUs (AMD EPYC).", "rev-vdW-DF2 search for a saddle and its ends in our DFT code, with the learned potential PET-MAD choosing the steps (139 atoms): 12,743 s on 16 vCPUs (Intel Xeon).", "a run of our DFT code that needed more memory, 2 runs (108 to 139 atoms): 223 to 301 s each on 16 vCPUs (AMD EPYC).", "rev-vdW-DF2 single point on a slab in our DFT code, with a search for lower electronic states, 2 runs (108 to 139 atoms): 267 to 748 s each on 32 vCPUs (AMD EPYC, Intel Xeon).", "r²SCAN+rVV10 single point on a slab in our DFT code, with a search for lower electronic states, 2 runs (108 to 139 atoms): 394 to 1,000 s each on 16 vCPUs (AMD EPYC, Intel Xeon).", "optB88-vdW single point on a slab in our DFT code, with a search for lower electronic states, 2 runs (108 to 139 atoms): 109 to 168 s each on 16 vCPUs (AMD EPYC).", "RPBE single point on a slab in our DFT code, with a search for lower electronic states, 2 runs (108 to 139 atoms): 90 to 138 s each on 16 vCPUs (AMD EPYC).", "rev-vdW-DF2 force constants of an adsorbate by finite differences in our DFT code, 6 runs (139 atoms): 1,326 to 2,328 s each on 16 vCPUs (AMD EPYC, Intel Xeon)."]}